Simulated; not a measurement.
{"formula": "BaYAuSe3", "space_group": "P2_1/m", "property": "relaxed structure and formation energy", "method": {"name": "r²SCAN+rVV10", "program": "dft"}, "notes": ["The values with spin–orbit coupling rest on a further run, with no atom moved. All the others leave it out.", "The hull is built from a list of measured and predicted phases of these elements, in the same method. Most of those were relaxed by a learned potential and then loosely by DFT, which in a few left the potential's cell as it was.", "In our tests the cohesive energies of 22 transition metals missed by 0.4 eV per atom on average, and a compound carries its elements' errors in proportion.", "A label such as Se1 counts that element's sites, in the structure's order.", "The formation energy is relative to bcc Ba, hcp Y (ferromagnetic in r²SCAN+rVV10, unlike the real metal; the moments lower that metal by about 40 meV per Y atom), fcc Au and trigonal Se."], "caution": "Some of these results are doubtful; see the notes after them.", "structure": {"cell": {"a": 8.549, "b": 4.199, "c": 9.481, "beta": 105.96}, "sites": [["Ba", "2e", 0.2069, 0.25, 0.2513], ["Y", "2e", 0.6803, 0.25, 0.1616], ["Au", "2e", 0.098, 0.25, 0.5895], ["Se", "2e", 0.0987, 0.25, 0.8684], ["Se", "2e", 0.5534, 0.25, 0.8479], ["Se", "2e", 0.7366, 0.25, 0.471]], "relaxed_in": "r²SCAN+rVV10", "before_relaxation": {"source": "a calculated one from the Alexandria database", "space_group": "P2_1/m", "cell": {"a": 8.665, "b": 4.245, "c": 9.613, "beta": 105.88}, "sites": [["Ba", "2e", 0.2052, 0.25, 0.2511], ["Y", "2e", 0.6793, 0.25, 0.1618], ["Au", "2e", 0.1, 0.25, 0.5913], ["Se", "2e", 0.1008, 0.25, 0.8685], ["Se", "2e", 0.554, 0.25, 0.8493], ["Se", "2e", 0.7382, 0.25, 0.4704]]}}, "values": {"formation_energy_eV_per_atom": -1.737, "energy_above_hull_meV_per_atom": 32, "cohesive_energy_eV_per_atom": 4.82, "band_gap_eV": 0.7, "gap_is_direct": true, "least_direct_gap_eV": 0.7, "density_g_per_cm3": 6.7, "volume_Å3_per_atom": 27.26, "magnetic_order": "none", "formation_energy_with_spin_orbit_eV_per_atom": -1.732, "band_gap_with_spin_orbit_eV": 0.66, "least_direct_gap_with_spin_orbit_eV": 0.66, "dimensions_of_bonding": 3, "is_polar": false, "nearest_neighbours_Å": {"Au–Se": 2.64, "Y–Se": 2.84, "Ba–Se": 3.25}, "neighbours": {"Ba": "7 Se (2 at 3.25, 4 at 3.30 and 1 at 3.49 Å)", "Y": "6 Se at 2.84 to 2.89 Å and 2 Au at 3.33 Å [YSe₆ octahedron, angles 85 to 100°]", "Au": "4 Se (1 at 2.64, 2 at 2.68 and 1 at 2.98 Å), 2 Au at 2.92 Å and 2 Y at 3.33 Å", "Se1": "1 Au at 2.64 Å, 2 Y at 2.89 Å and 3 Ba (2 at 3.30 and 1 at 3.49 Å)", "Se2": "3 Y (1 at 2.87 and 2 at 2.88 Å) and 2 Ba at 3.25 Å", "Se3": "3 Au (2 at 2.68 and 1 at 2.98 Å), 1 Y at 2.84 Å and 2 Ba at 3.30 Å"}, "shortest_distances_of_other_pairs_Å": {"Ba–Au": 3.58}, "lowest_mixture_of_other_formulas": [{"formula": "BaY2Se4", "space_group": "Pnma", "share_of_atoms": 0.583, "formation_energy_eV_per_atom": -2.323, "structure_is_from": "the Materials Project"}, {"formula": "AuSe", "space_group": "C2/m", "share_of_atoms": 0.167, "formation_energy_eV_per_atom": -0.088, "structure_is_from": "the Materials Project"}, {"formula": "BaSe", "space_group": "Fm-3m", "share_of_atoms": 0.167, "formation_energy_eV_per_atom": -2.395, "structure_is_from": "the Materials Project"}, {"formula": "Au", "share_of_atoms": 0.083}], "energy_above_that_mixture_meV_per_atom": 32}, "notes_on_the_results": {"notes": ["DFT reaches this structure both by itself and after a learned potential has taken the relaxation's first steps. No distortion of lower symmetry was looked for, except any that an order of spins or orbitals brings, so the crystal may be unstable against one.", "Through its 7 Se, Ba shares faces with 2 Ba, edges with 2 Ba, 4 Y and 3 Au, and corners with 6 Y and 3 Au. Through its 6 Se, Y shares edges with 4 Ba, 4 Y and 2 Au, and corners with 6 Ba and 1 Au. Through its 4 Se, Au shares edges with 3 Ba, 2 Y and 2 Au, and corners with 3 Ba, 1 Y and 2 Au (Au–Se–Au 103°).", "Another structure of this formula, one built by analogy with a form of BaGdAuSe₃, in space group Cmcm, lies 16 meV per atom below the crystal. That structure has a formation energy of −1.753 eV per atom and 26.4 Å³ per atom, and is listed with 12 atoms in its primitive cell. On its own mesh of k-points, that structure's gap is 1.5 eV in r²SCAN+rVV10.", "No moments survive from a start with parallel spins.", "The band gap is direct, at Γ.", "At its size, the gap in r²SCAN+rVV10 is typically 20 to 40% too narrow, by our tests, and can be under half the real one."], "on_the_method": {"known_error": "On compounds with a large volume per atom in our tests, it missed measured formation enthalpies by 0.06 eV per atom and volumes by 1.7% on average. Its competing phases and elements may have used any of our builds. Put on one zero, their energies agreed within 0.13 meV per atom in nine of ten, but about one magnetic run in fifty ended in another state."}}, "run_times": {"relaxation_and_ground_state": ["The learned potential PET-MAD, first guess at the structure, which DFT may not use (12 atoms): 12 s on 4 vCPUs (AMD EPYC).", "r²SCAN+rVV10 single point, 3 runs (12 atoms): from 11 s (36 k-points) to 18 s (30 k-points, spin-polarised) on 4 vCPUs (AMD EPYC), summing to 47 s.", "r²SCAN+rVV10 single point, 3 runs (12 atoms): from 9 s to 11 s (both of those: 144 k-points) on 16 vCPUs (AMD EPYC), summing to 29 s.", "r²SCAN+rVV10 relaxation, 2 runs (12 atoms): 12 s (30 k-points, 5 steps) and 17 s (60 k-points, 8 steps) on 16 vCPUs (AMD EPYC).", "r²SCAN+rVV10 single point with band energies (12 atoms, 72 k-points, bands at 136 k-points): 17 s on 16 vCPUs (AMD EPYC).", "r²SCAN+rVV10 single point with band energies (12 atoms, 72 k-points, bands at 5 k-points): 20 s on 4 vCPUs (AMD EPYC).", "r²SCAN+rVV10+SOC single point with band energies (12 atoms, 36 k-points, bands at 12 k-points): 20 s on 16 vCPUs (AMD EPYC).", "Together these used 31 vCPU-minutes."]}}